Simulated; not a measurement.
{"formula": "Cs2TcICl5", "space_group": "I4mm", "property": "electric field gradients and quadrupole couplings", "method": {"name": "r²SCAN+rVV10", "program": "dft", "known_error": "In our tests on 74 crystals, none a known magnet or with a U, 83 quadrupole couplings lay typically 10% from the measured ones, but small ones can be far off, and in four salts with nearly degenerate d orbitals Fe's Mössbauer splittings were mostly 1.6 to 3 times too large."}, "notes": ["The gradients are for atoms at rest. Vzz is the tensor's principal value of largest size. A coupling is the size of eQVzz/h, for the isotope's tabulated quadrupole moment Q (Stone, IAEA, INDC(NDS)-0833, 2021). A site's number counts its element's sites in the structure's order.", "Spin–orbit coupling is left out, which can move the gradients at and beside I. In our tests it moved some heavy elements' by next to nothing, and Bi's in Bi₂Se₃ by over half.", "The gradients are those of the magnetic state, whose order, uneven filling of the orbitals or slight distortion can give a site a gradient or an asymmetry that the structure's symmetry forbids. Where it makes a site's atoms differ, the largest is given. An NQR line leaves out the hyperfine field of that order, which would split it.", "The remaining notes are on the crystal's structure and ground state.", "Without a U, the gap in r²SCAN+rVV10 of a compound with moments on an open d shell can be several times too narrow.", "With spin–orbit coupling a gap in r²SCAN+rVV10 is usually too narrow, so it needn't be nearer the real one than the gap without.", "r²SCAN+rVV10 can choose the wrong magnetic order, or give one to a crystal that really has none."], "structure": {"cell": {"a": 7.563, "c": 9.93}, "sites": [["Cs", "4b", 0, 0.5, 0], ["Tc", "2a", 0, 0, 0.2494], ["I", "2a", 0, 0, 0.9758], ["Cl", "2a", 0, 0, 0.4894], ["Cl", "8c", 0.2216, 0.2216, 0.2481]], "relaxed_in": "r²SCAN+rVV10", "starting_structure": "a calculated one from the Alexandria database"}, "values": {"sites": {"Cs": {"Vzz_1e21_V_per_m2": -2.04, "asymmetry": 0.57, "isotope": "133Cs", "quadrupole_coupling_size_MHz": 0.169, "highest_NQR_line_MHz": 0.035}, "Tc": {"Vzz_1e21_V_per_m2": 1.0, "asymmetry": 0.0, "isotope": "99Tc", "quadrupole_coupling_size_MHz": 3.12, "highest_NQR_line_MHz": 0.52}, "I": {"Vzz_1e21_V_per_m2": 50.9, "asymmetry": 0.0, "isotope": "127I", "quadrupole_coupling_size_MHz": 847, "highest_NQR_line_MHz": 254}, "Cl1": {"Vzz_1e21_V_per_m2": 14.3, "asymmetry": 0.0, "Vzz_axis": "along c (towards a neighbouring Tc)", "isotope": "35Cl", "quadrupole_coupling_size_MHz": 28.3, "highest_NQR_line_MHz": 14.2}, "Cl2": {"Vzz_1e21_V_per_m2": 14.3, "asymmetry": 0.06, "Vzz_axis": "at right angles to c (towards a neighbouring Tc)", "isotope": "35Cl", "quadrupole_coupling_size_MHz": 28.3, "highest_NQR_line_MHz": 14.2}}}, "ground_state": {"method": "r²SCAN+rVV10", "program": "dft", "energy_above_hull_meV_per_atom": 18, "magnetic_order": "antiferromagnetic"}, "notes_on_the_results": {"notes": ["By Löwdin's projections, Cl1's p orbital along the axis of Vzz holds 1.65 electrons, and the two across it 1.87 each on average; Cl2's p orbital along the axis of Vzz holds 1.65 electrons, and the two across it 1.86 each on average. These counts move charge from anions to cations, so they compare only between sites with like neighbours, and to about 0.03 electron. In our tests such counts followed large changes of a gradient, but not always those of about 10%."]}, "run_times": {"this_property": ["r²SCAN+rVV10 single point with electric field gradients (18 atoms, 64 k-points, spin-polarised): 50 s on 16 vCPUs (Intel Xeon).", "r²SCAN+rVV10 single point (18 atoms, 64 k-points, spin-polarised): 63 s on 16 vCPUs (Intel Xeon).", "Together these used 30 vCPU-minutes."]}}